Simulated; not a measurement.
{"formula": "NiP2Se6", "space_group": "C2", "property": "spin–orbit splittings at the band edges", "method": {"name": "r²SCAN with spin–orbit coupling", "program": "dft", "known_error": "In our tests on 11 semiconductors with no atom heavier than tellurium, r²SCAN's split-off energies were typically 5% under the measured ones (in Carrier and Wei, arXiv:cond-mat/0403409), while its gaps are usually too narrow, and its spin splittings have had only one test against measurement (Sakano et al., arXiv:1205.3005)."}, "notes": ["The bands, and so the gap, were made self-consistent with spin–orbit coupling, with no atom moved.", "Coordinates of k are in the reciprocal axes of the conventional cell."], "caution": "Some of these results are doubtful; see the notes after them.", "values": {"r²SCAN_gap_without_the_coupling_eV": 0.29, "r²SCAN_gap_with_the_coupling_eV": 0.2, "valence_top_at": "near k = (0, 0, 0.05)", "conduction_bottom_at": "near k = (0, 0.71, 0.5)", "valence_spin_splitting_meV": 14, "valence_spin_splitting_coefficient_α_eV_Å": 0.15, "conduction_spin_splitting_meV": 65}, "structure": {"cell": {"a": 6.084, "b": 10.543, "c": 6.838, "beta": 106.07}, "sites": [["Ni", "2a", 0, 0, 0], ["P", "4c", 0.0515, 0.667, 0.1648], ["Se", "4c", 0.2271, 0.8501, 0.245], ["Se", "4c", 0.224, 0.1511, 0.2422], ["Se", "4c", 0.2265, -0.001, 0.7591]], "relaxed_in": "r²SCAN+rVV10", "starting_structure": "a calculated one from the Alexandria database"}, "ground_state": {"method": "r²SCAN+rVV10", "program": "dft", "energy_above_hull_meV_per_atom": 45, "magnetic_order": "none"}, "notes_on_the_results": {"notes": ["r²SCAN's gap with the coupling, 0.20 eV, is well under HSE06's with spin–orbit coupling, 0.61, which can make the spin splittings many times too large.", "Without the coupling, neither edge is a threefold level that lies clear of the other bands, so no split-off energy is given.", "Spins at the valence edge: the band's two branches lie 14 meV apart. The edge lies 0.050 Å⁻¹ from Γ, where time reversal makes them meet, and 4.3 meV higher than the band there. Near Γ they part by 2αk, with a linear coefficient α of 0.15 eV Å along [0 0 1] and next to nothing across it. The spins keep mostly to one axis, roughly along [1 0 2]. Their component along it makes up 98% of their squared length, with each direction of k weighted by its splitting squared. But the spin–orbit field that splits the branches keeps less to one axis than the spins do, since they follow it more fully along some axes than along others. The field's share, which is the largest α² over the sum of α² along α's three principal axes, is 91%, and counts as the overall share. Rashba's pattern makes up 4% of the spins' squared length, with the same weights.", "Spins at the conduction edge: the band's two branches lie 65 meV apart. The edge lies 0.174 Å⁻¹ from the zone-boundary point k = (0, 1, 0.5), where time reversal makes them meet, and 78 meV lower than the band there. That is more than the splitting, so the edge has been moved by something else, and no linear coefficient describes it. Close to that point the band's branches part by 2αk, with α of 0.25 eV Å roughly across [1 0 3] and next to nothing along it, which doesn't count as the edge's.", "The remaining notes are on the crystal's structure and ground state.", "In r²SCAN+rVV10, a gap as narrow as this crystal's is often half the real one, or less."]}, "run_times": {"this_property": ["r²SCAN single point, 2 runs (9 atoms): 13 s (48 k-points) and 28 s (180 k-points) on 4 vCPUs (AMD EPYC).", "r²SCAN single point with band energies (9 atoms, 108 k-points, bands at 197 k-points): 27 s on 16 vCPUs (AMD EPYC).", "r²SCAN single point with band energies, 2 runs (9 atoms, 108 k-points): 23 s (bands at 34 k-points) and 44 s (bands at 72 k-points) on 4 vCPUs (AMD EPYC).", "r²SCAN+SOC single point with band energies (9 atoms, 80 k-points, with a search for the band edges over many further k-points): 50 s on 16 vCPUs (AMD EPYC).", "Together these used 28 vCPU-minutes."]}}